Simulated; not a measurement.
{"formula": "HfZrO4", "space_group": "P-1", "property": "a dopant's or impurity's charge states, levels and formation energy", "of": {"defect": "interstitial W"}, "series": ["Guests between the atoms in HfZrO4 (P-1)", "W between the atoms in different crystals"], "results": {"r²SCAN": {"method": {"name": "r²SCAN supercell at one k-point, searched from several starting structures in PBEsol, with more supplied afterwards, corrected for its size, and set against HSE06's band edges, with the energies of the states that are stable or nearly so from a larger supercell of 144 atoms", "program": "VASP 6.6.1 for the supercells and the alignment of the band edges, and our DFT code for the host's permittivities, gap in HSE06 and competing phases, with our own scripts for the search, the relaxations and the size correction", "known_error": "As it's run here, against 10 measured levels of interstitials (all in Si or Ge), this method was 0.08 eV off on average, or 7% of the gap (18% at worst), where guessing mid-gap is 27% off. Any that it didn't find in the gap (2) count as at its edge. That passed our mark. As it's run here, against 33 measured levels of 4d and 5d metals on a site (21 in Si or Ge), this method was 0.18 eV off on average, or 14% of the gap (35% at worst), and mostly too high, where guessing mid-gap is 26% off. Any that it didn't find in the gap (5) count as at its edge. That passed our mark. The tests of the method as it's run here weren't blind: the calculation, and our rules for which values count, were refined after results on those cases had been seen, though nothing was fitted to them. Formation energies were checked only for 8 interstitial 3d metals in Si, and were 0.43 eV (16%) from measured ones on average, and mostly too low.", "formation_energies": "They are VASP's, all lowered by 0.13 eV, which is our DFT code's difference from it on single points at a charge of +3, each with its own elements. That is because VASP's PAW files here are lighter. At a charge of +6 the shifted energy still lies about 0.38 eV above our DFT code's."}, "values": {"host_band_gap_in_HSE06_eV": 5.38, "stable_charges": [6, 5, 4, 3, 2, 1, 0, -2], "transition_levels": [{"charges": "+6/+5", "above_valence_band_eV": 1.56, "below_conduction_band_eV": 3.82}, {"charges": "+5/+4", "above_valence_band_eV": 1.81, "below_conduction_band_eV": 3.57}, {"charges": "+4/+3", "above_valence_band_eV": 2.29, "below_conduction_band_eV": 3.09}, {"charges": "+3/+2", "above_valence_band_eV": 3.02, "below_conduction_band_eV": 2.36}, {"charges": "+2/+1", "above_valence_band_eV": 3.79, "below_conduction_band_eV": 1.59}, {"charges": "+1/0", "above_valence_band_eV": 4.12, "below_conduction_band_eV": 1.25}, {"charges": "0/-2", "above_valence_band_eV": 4.8, "below_conduction_band_eV": 0.58}], "formation_energy_with_fermi_level_at_valence_band_top_eV": {"+6": -9.67, "+5": -8.11, "+4": -6.3, "+3": -4.02, "+2": -1.0, "+1": 2.79, "0": 6.91, "-1": 11.82, "-2": 16.5}, "formation_energy_with_fermi_level_in_mid_gap_eV": 4.05, "growth_for_these_energies": {"favours_the_defect": "most", "chemical_potentials_from_elements_at_0_K_eV": {"W": 0.0}, "in_equilibrium_with": ["elemental W"]}, "unpaired_electrons": {"+6": 0, "+5": 1, "+4": null, "+3": 1, "+2": 0, "+1": 1, "0": 0, "-2": 0}, "capture_of_a_carrier": {"charge_before": 2, "captures": "hole", "zero_phonon_line_eV": 3.02, "relaxation_energy_eV": 0.8, "mean_phonon_energy_meV": 61, "huang_rhys_factor": 13.1, "classical_barrier_to_nonradiative_capture_eV": 1.53, "emission_peak_if_radiative_eV": 2.21, "emission_width_at_300_K_eV": 0.57}}, "bader_charges": {"method": "Bader's partition of r²SCAN's density in our DFT code, on VASP's structures and spins, in units of e. They are usually much smaller than formal charges.", "by_the_cell's_charge": {"+6": {"guest": 3.17, "nearest_neighbours": [{"element": "O", "count": 5, "mean_charge": -1.21, "in_the_perfect_crystal": -1.35}]}, "+5": {"guest": 2.69, "nearest_neighbours": [{"element": "O", "count": 7, "mean_charge": -1.27, "in_the_perfect_crystal": -1.35}]}, "+4": {"guest": 2.4, "nearest_neighbours": [{"element": "O", "count": 7, "mean_charge": -1.29, "in_the_perfect_crystal": -1.35}]}, "+3": {"guest": 2.04, "nearest_neighbours": [{"element": "O", "count": 7, "mean_charge": -1.31, "in_the_perfect_crystal": -1.35}]}, "+2": {"guest": 1.71, "nearest_neighbours": [{"element": "O", "count": 7, "mean_charge": -1.32, "in_the_perfect_crystal": -1.35}]}, "+1": {"guest": 1.3, "nearest_neighbours": [{"element": "O", "count": 6, "mean_charge": -1.34, "in_the_perfect_crystal": -1.35}]}, "0": {"guest": 0.99, "nearest_neighbours": [{"element": "O", "count": 6, "mean_charge": -1.34, "in_the_perfect_crystal": -1.35}]}, "−2": {"guest": 0.55, "nearest_neighbours": [{"element": "Zr", "count": 1, "mean_charge": 2.23, "in_the_perfect_crystal": 2.69}, {"element": "O", "count": 5, "mean_charge": -1.34, "in_the_perfect_crystal": -1.34}]}}}, "second_code": {"method": "Our DFT code repeated the stable states in r²SCAN as single points on VASP's structures and spins, with its own PAW files and its own energies of the elements. It then searched each for a lower electronic state, with the spin free and the atoms held. The structures, the band edges, any change in a larger supercell and any hydrogen-like estimate are taken from the first calculation, so those aren't checked.", "levels_above_valence_band": {"(+6/+5)": {"VASP_eV": 1.56, "dft_eV": 1.7, "difference_as_percent_of_the_gap": 2.5}, "(+5/+4)": {"VASP_eV": 1.81, "dft_eV": 1.94, "difference_as_percent_of_the_gap": 2.4}, "(+4/+3)": {"VASP_eV": 2.29, "dft_eV": 2.4, "difference_as_percent_of_the_gap": 2.2}, "(+3/+2)": {"VASP_eV": 3.02, "dft_eV": 3.11, "difference_as_percent_of_the_gap": 1.7}, "(+2/+1)": {"VASP_eV": 3.79, "dft_eV": 3.82, "difference_as_percent_of_the_gap": 0.7}, "(+1/0)": {"VASP_eV": 4.12, "dft_eV": 4.18, "difference_as_percent_of_the_gap": 1.0}, "(0/−2)": {"VASP_eV": 4.8, "dft_eV": 4.81, "difference_as_percent_of_the_gap": 0.2}}, "formation_energy_from_the_elements_in_mid_gap": {"VASP_eV": 4.18, "dft_eV": 4.05, "difference_as_percent": -3.1}, "search_by_charge": {"+6": "It found no state more than 0.05 eV lower.", "+5": "It found no state more than 0.05 eV lower.", "+4": "It found no state more than 0.05 eV lower.", "+3": "It found no state more than 0.05 eV lower.", "+2": "It found no state more than 0.05 eV lower.", "+1": "It found no state more than 0.05 eV lower.", "0": "It found no state more than 0.05 eV lower.", "−2": "It found no state more than 0.05 eV lower."}}, "g0w0": {"method": "Our DFT code ran G₀W₀ from r²SCAN, without spin–orbit coupling, on the host's own cell, with a k-mesh of 3×3×3, and on the defect's closed shells, with the supercell's 72 sites and one k-point. A closed shell's quasiparticle gives the level with the atoms held, and our own code corrects that for the cell's size, taking its charge as a point. VASP's energy of the relaxation that follows is added where an electron leaves, and subtracted where one arrives. A level that takes several electrons at once is the mean of its steps. These levels weren't converged in the cell's size or checked against measurements, and a d or f level can depend strongly on the functional from which G₀W₀ starts.", "host's_gap_eV": 5.74, "levels": {"(+6/+5)": {"r²SCAN's_level_as_percent_of_HSE06's_gap": 29, "G₀W₀'s_level_above_its_valence_band_eV": 1.59, "as_percent_of_its_gap": 28, "steps": [{"from_charge": 6, "to_charge": 5, "G₀W₀'s_level_with_the_atoms_held_eV": 3.31, "r²SCAN's_relaxation_energy_eV": 1.16, "change_in_a_larger_supercell_eV": -0.56, "doubt": "The guest has a host atom's site at a charge of +6 but not at +5, so this relaxation energy includes that rearrangement."}]}, "(+5/+4)": {"r²SCAN's_level_as_percent_of_HSE06's_gap": 34, "G₀W₀'s_level_above_its_valence_band_eV": 1.88, "as_percent_of_its_gap": 33, "steps": [{"from_charge": 4, "to_charge": 5, "G₀W₀'s_level_with_the_atoms_held_eV": 1.07, "r²SCAN's_relaxation_energy_eV": 0.8, "change_in_a_larger_supercell_eV": 0.01}]}, "(+4/+3)": {"r²SCAN's_level_as_percent_of_HSE06's_gap": 42, "G₀W₀'s_level_above_its_valence_band_eV": 2.37, "as_percent_of_its_gap": 41, "steps": [{"from_charge": 4, "to_charge": 3, "G₀W₀'s_level_with_the_atoms_held_eV": 3.27, "r²SCAN's_relaxation_energy_eV": 0.92, "change_in_a_larger_supercell_eV": 0.02}]}, "(+3/+2)": {"r²SCAN's_level_as_percent_of_HSE06's_gap": 56, "G₀W₀'s_level_above_its_valence_band_eV": 3.12, "as_percent_of_its_gap": 54, "steps": [{"from_charge": 2, "to_charge": 3, "G₀W₀'s_level_with_the_atoms_held_eV": 2.29, "r²SCAN's_relaxation_energy_eV": 0.8, "change_in_a_larger_supercell_eV": 0.03}]}, "(+2/+1)": {"r²SCAN's_level_as_percent_of_HSE06's_gap": 70, "G₀W₀'s_level_above_its_valence_band_eV": 3.94, "as_percent_of_its_gap": 69, "steps": [{"from_charge": 2, "to_charge": 1, "G₀W₀'s_level_with_the_atoms_held_eV": 5.21, "r²SCAN's_relaxation_energy_eV": 1.26}]}, "(+1/0)": {"r²SCAN's_level_as_percent_of_HSE06's_gap": 77, "G₀W₀'s_level_above_its_valence_band_eV": 4.19, "as_percent_of_its_gap": 73, "steps": [{"from_charge": 0, "to_charge": 1, "G₀W₀'s_level_with_the_atoms_held_eV": 3.29, "r²SCAN's_relaxation_energy_eV": 0.89, "change_in_a_larger_supercell_eV": 0.01}]}}}}, "HSE06": {"method": {"name": "HSE06 supercell at one k-point, with the atoms relaxed from where r²SCAN left them after a search in PBEsol, and from the structures that were supplied afterwards, and corrected for its size, with r²SCAN's changes of energy in a larger supercell of 144 atoms", "program": "Our DFT code, after the semilocal runs in VASP 6.6.1, with our own scripts for the search, the relaxations and the size correction", "known_error": "As it's run here, against 9 measured levels of interstitials (all in Si or Ge), this method was 0.13 eV off on average, or 12% of the gap (28% at worst), where guessing mid-gap is 26% off. Any that it didn't find in the gap (2) count as at its edge. That missed our pass mark, since it lacked over a fifth of the levels. It gave no value for 1 more. As it's run here, against 33 measured levels of 4d and 5d metals on a site (21 in Si or Ge), this method was 0.12 eV off on average, or 10% of the gap (32% at worst), and mostly too high, where guessing mid-gap is 26% off. Any that it didn't find in the gap (6) count as at its edge. That passed our mark. The tests of the method as it's run here weren't blind: the calculation, and our rules for which values count, were refined after results on those cases had been seen, though nothing was fitted to them."}, "values": {"host_band_gap_eV": 5.45, "stable_charges": [6, 5, 4, 3, 2, 1, 0, -2], "transition_levels": [{"charges": "+6/+5", "above_valence_band_eV": 1.6, "below_conduction_band_eV": 3.85}, {"charges": "+5/+4", "above_valence_band_eV": 1.88, "below_conduction_band_eV": 3.57}, {"charges": "+4/+3", "above_valence_band_eV": 2.4, "below_conduction_band_eV": 3.05}, {"charges": "+3/+2", "above_valence_band_eV": 3.16, "below_conduction_band_eV": 2.29}, {"charges": "+2/+1", "above_valence_band_eV": 3.89, "below_conduction_band_eV": 1.56}, {"charges": "+1/0", "above_valence_band_eV": 4.29, "below_conduction_band_eV": 1.16}, {"charges": "0/-2", "above_valence_band_eV": 4.95, "below_conduction_band_eV": 0.5}], "capture_of_a_carrier": {"charge_before": 4, "captures": "electron", "zero_phonon_line_eV": 3.05, "relaxation_energy_eV": 0.94, "mean_phonon_energy_meV": 67, "huang_rhys_factor": 14.1, "classical_barrier_to_nonradiative_capture_eV": 1.17, "emission_peak_if_radiative_eV": 2.1, "emission_width_at_300_K_eV": 0.64}}}, "DD-RSH-CAM": {"method": {"name": "DD-RSH-CAM supercell at one k-point, with the atoms relaxed from where r²SCAN left them after a search in PBEsol, and from the structures that were supplied afterwards, and corrected for its size, with r²SCAN's changes of energy in a larger supercell of 144 atoms", "program": "Our DFT code, after the semilocal runs in VASP 6.6.1, with our own scripts for the search, the relaxations and the size correction", "known_error": "As it's run here, against 9 measured levels of interstitials (all in Si or Ge), this method was 0.23 eV off on average, or 20% of the gap (54% at worst), and mostly too high, where guessing mid-gap is 26% off. Any that it didn't find in the gap (2) count as at its edge. That missed our pass mark, since it lacked over a fifth of the levels. It gave no value for 1 more. As it's run here, against 31 measured levels of 4d and 5d metals on a site (21 in Si or Ge), this method was 0.17 eV off on average, or 13% of the gap (32% at worst), and mostly too high, where guessing mid-gap is 25% off. Any that it didn't find in the gap (6) count as at its edge. That passed our mark. It gave no value for 2 more. The tests of the method as it's run here weren't blind: the calculation, and our rules for which values count, were refined after results on those cases had been seen, though nothing was fitted to them."}, "values": {"host_band_gap_eV": 6.53, "stable_charges": [6, 5, 4, 3, 2, 1, 0, -2], "transition_levels": [{"charges": "+6/+5", "above_valence_band_eV": 2.1, "below_conduction_band_eV": 4.42}, {"charges": "+5/+4", "above_valence_band_eV": 2.53, "below_conduction_band_eV": 4.0}, {"charges": "+4/+3", "above_valence_band_eV": 3.04, "below_conduction_band_eV": 3.49}, {"charges": "+3/+2", "above_valence_band_eV": 3.87, "below_conduction_band_eV": 2.65}, {"charges": "+2/+1", "above_valence_band_eV": 4.53, "below_conduction_band_eV": 2.0}, {"charges": "+1/0", "above_valence_band_eV": 5.08, "below_conduction_band_eV": 1.45}, {"charges": "0/-2", "above_valence_band_eV": 5.73, "below_conduction_band_eV": 0.8}], "capture_of_a_carrier": {"charge_before": 4, "captures": "electron", "zero_phonon_line_eV": 3.49, "relaxation_energy_eV": 0.97, "mean_phonon_energy_meV": 68, "huang_rhys_factor": 14.1, "classical_barrier_to_nonradiative_capture_eV": 1.64, "emission_peak_if_radiative_eV": 2.52, "emission_width_at_300_K_eV": 0.65}}}}, "agreement": "The functionals r²SCAN, HSE06 and DD-RSH-CAM agree that this defect can turn positive (a donor level) or negative (an acceptor level), and that it is stable at a charge of +6, +5, +4, +3, +2, +1, 0 and −2. A level counts here however deep it is, and needn't dope the crystal. Of the levels that can be compared, (+5/+4) differs most: r²SCAN, HSE06 and DD-RSH-CAM put it 34%, 34% and 39% of the way up their gaps, and differ by 5% of the gap. These results aren't independent: they share the structures that were supplied, the hybrids otherwise start from r²SCAN's structures and spins, or from each other's, and try no other charge, and r²SCAN takes HSE06's band edges.", "formation_energy_from_the_elements_in_mid_gap": {"about": "The guest comes from its element at 0 K, and any atom that it replaces returns to its own, so no compound limits their chemical potentials. The Fermi level is in the middle of HSE06's gap, and each method has its own lowest charge there. The elements have r²SCAN's structures and magnetic orders in each method, but for weak moments and moves worth under 0.05 eV, and any change that r²SCAN found in a larger supercell is added in each. Unless it's noted otherwise, the r²SCAN and rev-vdW-DF2 values are VASP's, shifted by our DFT code's difference from it on single points in r²SCAN. The HSE06 value comes from the same code and supercells as its levels, with no dispersion forces. The rev-vdW-DF2 value comes from single points in VASP on r²SCAN's structures and spins, at each charge within 0.5 eV of the lowest in r²SCAN. HSE06's and rev-vdW-DF2's formation energies haven't been checked against measurements. HSE06's value rests on elemental W, and a hybrid is poorly suited to a metal with partly filled d bands.", "r²SCAN": {"program": "VASP, shifted towards our DFT code", "charge": 3, "energy_eV": 4.05}, "HSE06": {"program": "our DFT code", "charge": 3, "energy_eV": 3.99, "by_charge_with_fermi_level_at_valence_band_top_eV": {"+6": -10.06, "+5": -8.46, "+4": -6.58, "+3": -4.18, "+2": -1.02, "+1": 2.87, "0": 7.16, "−2": 17.05}}, "rev-vdW-DF2": {"program": "VASP, shifted towards our DFT code", "charge": 3, "energy_eV": 4.21}, "agreement": {"on_the_sign": "they agree", "spread_eV": 0.22, "spread_as_percent_of_the_mean_size": 5}}, "explaining_quantities": {"about": "These are for the first supercell, and the charges that came out stable, except those whose energy is only an estimate. Each functional relaxes from the last one's structure, and stops once it's predicted to gain under 8 meV more (16 in r²SCAN, after its first step), so distances may be a few hundredths of an Å off its own minimum, or still the last one's. One k-point can split bonds that should be equal, by as much as 6% for a soft centre in a narrow gap, and so a splitting of that size doesn't show a real distortion. A guest's move off its site may be false too. Orbitals are Kohn–Sham ones at the supercell's one k-point, which misses the band edges, and count from that functional's own valence-band top with no correction for the cell's charge, so they aren't transition levels. The nearest atoms needn't all be bonded.", "host_band_edges_on_r²SCAN's_structure_with_the_mean_potentials_aligned": {"r²SCAN": {"valence_band_top_eV": 0.0, "conduction_band_bottom_eV": 4.29}, "HSE06": {"valence_band_top_eV": -0.7, "conduction_band_bottom_eV": 4.68}}, "host_static_permittivity_in_r²SCAN_principal_values": [15.5, 19.6, 21.4], "r²SCAN": {"moments_and_shares": "within VASP's atomic spheres", "by_charge": {"+6": {"nearest_atoms_Å": {"O": [1.81, 1.82, 1.92, 1.92, 2.04]}, "largest_move_of_a_host_atom_Å": 2.99, "the_cell's_moment_μB": 0, "highest_filled_orbital": {"eV": -0.12, "percent_on_the_guest": 0}, "lowest_empty_orbital": {"eV": 2.96, "percent_on_the_guest": 71}}, "+5": {"nearest_atoms_Å": {"O": [1.91, 1.94, 1.98, 1.99, 2.02, 2.15, 2.28]}, "largest_move_of_a_host_atom_Å": 0.62, "the_cell's_moment_μB": 1, "moment_on_the_guest_μB": 0.63, "highest_filled_orbital": {"eV": 1.01, "percent_on_the_guest": 52}, "lowest_empty_orbital": {"eV": 2.23, "percent_on_the_guest": 55}}, "+4": {"is_settled": false, "nearest_atoms_Å": {"O": [1.97, 2.0, 2.0, 2.03, 2.05, 2.16, 2.29]}, "largest_move_of_a_host_atom_Å": 0.61, "the_cell's_moment_μB": 0, "highest_filled_orbital": {"eV": 1.68, "percent_on_the_guest": 56}, "lowest_empty_orbital": {"eV": 2.66, "percent_on_the_guest": 60}}, "+3": {"nearest_atoms_Å": {"O": [2.04, 2.05, 2.07, 2.08, 2.12, 2.15, 2.32], "Zr": [2.53]}, "largest_move_of_a_host_atom_Å": 0.59, "the_cell's_moment_μB": 1, "moment_on_the_guest_μB": 0.64, "highest_filled_orbital": {"eV": 1.8, "percent_on_the_guest": 56}, "lowest_empty_orbital": {"eV": 3.1, "percent_on_the_guest": 54}}, "+2": {"nearest_atoms_Å": {"O": [2.06, 2.1, 2.13, 2.14, 2.15, 2.2, 2.3], "Zr": [2.51]}, "largest_move_of_a_host_atom_Å": 0.5, "the_cell's_moment_μB": 0, "highest_filled_orbital": {"eV": 2.37, "percent_on_the_guest": 58}, "lowest_empty_orbital": {"eV": 4.27, "percent_on_the_guest": 44}}, "+1": {"nearest_atoms_Å": {"O": [2.1, 2.11, 2.14, 2.19, 2.2, 2.22], "Zr": [2.57]}, "largest_move_of_a_host_atom_Å": 0.43, "the_cell's_moment_μB": 1, "moment_on_the_guest_μB": 0.74, "highest_filled_orbital": {"eV": 2.4, "percent_on_the_guest": 69}, "lowest_empty_orbital": {"eV": 3.89, "percent_on_the_guest": 52}}, "0": {"nearest_atoms_Å": {"O": [2.11, 2.15, 2.15, 2.21, 2.24, 2.26], "Zr": [2.58]}, "largest_move_of_a_host_atom_Å": 0.49, "the_cell's_moment_μB": 0, "highest_filled_orbital": {"eV": 2.93, "percent_on_the_guest": 57}, "lowest_empty_orbital": {"eV": 4.5, "percent_on_the_guest": 1}}, "-2": {"nearest_atoms_Å": {"O": [2.1, 2.13, 2.17, 2.24, 2.25], "Zr": [2.55, 2.57]}, "largest_move_of_a_host_atom_Å": 0.47, "the_cell's_moment_μB": 0, "highest_filled_orbital": {"eV": 3.37, "percent_on_the_guest": 47}, "lowest_empty_orbital": {"eV": 4.47, "percent_on_the_guest": 2}}}}, "HSE06": {"moments_and_shares": "Hirshfeld's and Voronoi's, in our DFT code", "by_charge": {"+6": {"nearest_atoms_Å": {"O": [1.8, 1.81, 1.9, 1.91, 2.04]}, "largest_move_of_a_host_atom_Å": 2.99, "the_cell's_moment_μB": 0, "highest_filled_orbital": {"eV": -0.12, "percent_on_the_guest": 0}, "lowest_empty_orbital": {"eV": 4.23, "percent_on_the_guest": 54}}, "+5": {"nearest_atoms_Å": {"O": [1.9, 1.92, 1.96, 1.97, 2.02, 2.13, 2.26]}, "largest_move_of_a_host_atom_Å": 0.63, "the_cell's_moment_μB": 1, "moment_on_the_guest_μB": 0.55, "highest_filled_orbital": {"eV": 1.29, "percent_on_the_guest": 41}, "lowest_empty_orbital": {"eV": 3.41, "percent_on_the_guest": 40}}, "+4": {"nearest_atoms_Å": {"O": [1.95, 1.98, 1.98, 2.02, 2.05, 2.14, 2.28]}, "largest_move_of_a_host_atom_Å": 0.6, "the_cell's_moment_μB": 0, "highest_filled_orbital": {"eV": 1.99, "percent_on_the_guest": 43}, "lowest_empty_orbital": {"eV": 3.92, "percent_on_the_guest": 43}}, "+3": {"nearest_atoms_Å": {"O": [2.04, 2.04, 2.06, 2.07, 2.12, 2.14, 2.29], "Zr": [2.51]}, "largest_move_of_a_host_atom_Å": 0.59, "the_cell's_moment_μB": 1, "moment_on_the_guest_μB": 0.59, "highest_filled_orbital": {"eV": 2.14, "percent_on_the_guest": 46}, "lowest_empty_orbital": {"eV": 4.34, "percent_on_the_guest": 37}}, "+2": {"nearest_atoms_Å": {"O": [2.04, 2.08, 2.11, 2.13, 2.14, 2.21, 2.28], "Zr": [2.52]}, "largest_move_of_a_host_atom_Å": 0.51, "the_cell's_moment_μB": 0, "highest_filled_orbital": {"eV": 2.8, "percent_on_the_guest": 45}, "lowest_empty_orbital": {"eV": 5.49, "percent_on_the_guest": 27}}, "+1": {"nearest_atoms_Å": {"O": [2.09, 2.1, 2.13, 2.18, 2.19, 2.21], "Zr": [2.59]}, "largest_move_of_a_host_atom_Å": 0.39, "the_cell's_moment_μB": 1, "moment_on_the_guest_μB": 0.67, "highest_filled_orbital": {"eV": 2.83, "percent_on_the_guest": 56}, "lowest_empty_orbital": {"eV": 5.15, "percent_on_the_guest": 35}}, "0": {"nearest_atoms_Å": {"O": [2.1, 2.13, 2.14, 2.2, 2.23, 2.24], "Zr": [2.59]}, "largest_move_of_a_host_atom_Å": 0.45, "the_cell's_moment_μB": 0, "highest_filled_orbital": {"eV": 3.46, "percent_on_the_guest": 46}, "lowest_empty_orbital": {"eV": 5.67, "percent_on_the_guest": 1}}, "-2": {"nearest_atoms_Å": {"O": [2.09, 2.12, 2.17, 2.23, 2.24], "Zr": [2.56, 2.57]}, "largest_move_of_a_host_atom_Å": 0.44, "the_cell's_moment_μB": 0, "highest_filled_orbital": {"eV": 3.87, "percent_on_the_guest": 35}, "lowest_empty_orbital": {"eV": 5.64, "percent_on_the_guest": 2}}}}, "DD-RSH-CAM": {"moments_and_shares": "Hirshfeld's and Voronoi's, in our DFT code", "by_charge": {"+6": {"nearest_atoms_Å": {"O": [1.79, 1.79, 1.89, 1.89, 2.02]}, "largest_move_of_a_host_atom_Å": 2.96, "the_cell's_moment_μB": 0, "highest_filled_orbital": {"eV": -0.12, "percent_on_the_guest": 0}, "lowest_empty_orbital": {"eV": 5.34, "percent_on_the_guest": 53}}, "+5": {"nearest_atoms_Å": {"O": [1.89, 1.93, 1.96, 1.97, 2.03, 2.12, 2.23]}, "largest_move_of_a_host_atom_Å": 0.63, "the_cell's_moment_μB": 1, "moment_on_the_guest_μB": 0.59, "highest_filled_orbital": {"eV": 1.34, "percent_on_the_guest": 42}, "lowest_empty_orbital": {"eV": 4.45, "percent_on_the_guest": 40}}, "+4": {"nearest_atoms_Å": {"O": [1.94, 1.98, 1.98, 2.01, 2.06, 2.13, 2.26]}, "largest_move_of_a_host_atom_Å": 0.61, "the_cell's_moment_μB": 0, "highest_filled_orbital": {"eV": 2.19, "percent_on_the_guest": 45}, "lowest_empty_orbital": {"eV": 4.96, "percent_on_the_guest": 43}}, "+3": {"nearest_atoms_Å": {"O": [2.04, 2.04, 2.06, 2.07, 2.12, 2.12, 2.26], "Zr": [2.5]}, "largest_move_of_a_host_atom_Å": 0.6, "the_cell's_moment_μB": 1, "moment_on_the_guest_μB": 0.62, "highest_filled_orbital": {"eV": 2.44, "percent_on_the_guest": 44}, "lowest_empty_orbital": {"eV": 5.42, "percent_on_the_guest": 36}}, "+2": {"nearest_atoms_Å": {"O": [2.05, 2.09, 2.11, 2.12, 2.13, 2.22, 2.26], "Zr": [2.52]}, "largest_move_of_a_host_atom_Å": 0.51, "the_cell's_moment_μB": 0, "highest_filled_orbital": {"eV": 3.11, "percent_on_the_guest": 46}, "lowest_empty_orbital": {"eV": 6.6, "percent_on_the_guest": 24}}, "+1": {"nearest_atoms_Å": {"O": [2.09, 2.11, 2.12, 2.18, 2.18, 2.19], "Zr": [2.59]}, "largest_move_of_a_host_atom_Å": 0.37, "the_cell's_moment_μB": 1, "moment_on_the_guest_μB": 0.7, "highest_filled_orbital": {"eV": 3.04, "percent_on_the_guest": 58}, "lowest_empty_orbital": {"eV": 6.27, "percent_on_the_guest": 32}}, "0": {"nearest_atoms_Å": {"O": [2.1, 2.14, 2.15, 2.2, 2.22, 2.24], "Zr": [2.59]}, "largest_move_of_a_host_atom_Å": 0.42, "the_cell's_moment_μB": 0, "highest_filled_orbital": {"eV": 3.85, "percent_on_the_guest": 47}, "lowest_empty_orbital": {"eV": 6.76, "percent_on_the_guest": 1}}, "-2": {"nearest_atoms_Å": {"O": [2.09, 2.1, 2.16, 2.24, 2.25], "Zr": [2.54, 2.57]}, "largest_move_of_a_host_atom_Å": 0.42, "the_cell's_moment_μB": 0, "highest_filled_orbital": {"eV": 4.25, "percent_on_the_guest": 36}, "lowest_empty_orbital": {"eV": 6.7, "percent_on_the_guest": 2}}}}}, "structure": {"host": {"relaxed_in": "r²SCAN", "relaxed_by": "our DFT code", "cell": {"a": 5.133, "b": 5.204, "c": 5.312, "alpha": 89.89, "beta": 80.57, "gamma": 89.85}, "sites": [["Hf", "2i", 0.2229, 0.4587, 0.2084], ["Zr", "2i", 0.2246, 0.0427, 0.7095], ["O", "2i", 0.0505, 0.7554, 0.9784], ["O", "2i", 0.052, 0.7403, 0.4782], ["O", "2i", 0.4289, 0.167, 0.3435], ["O", "2i", 0.4318, 0.3345, 0.8447]], "starting_structure": "an ordered model of a disordered alloy, made by putting other elements into a structure from the Materials Project or the Crystallography Open Database and relaxing it with the learned potential PET-OMat"}, "defect_in_r²SCAN": {"supercell_vectors_Å": [[-6.006, 5.199, -5.218], [-6.042, -5.209, -5.214], [-3.35, 0.023, 10.493]], "the_16_nearest_atoms_from_the_guest_by_charge_Å": {"+6": [["O", 1.47, 1.05, -0.16], ["O", 0.85, -1.38, 0.82], ["O", -0.85, 1.15, 1.28], ["O", 0.46, -0.59, -1.77], ["O", -1.77, -0.91, -0.44], ["O", -1.27, 1.55, -1.12], ["O", -1.43, -1.2, 2.12], ["Hf", -2.88, -0.01, 1.38], ["Hf", 2.39, 0.37, -2.1], ["Zr", -0.58, -2.31, -2.54], ["O", 1.21, 1.94, -2.66], ["Hf", -2.84, 0.46, -2.06], ["Zr", -2.26, 2.77, 0.51], ["O", 3.35, -1.15, -0.83], ["Zr", 0.29, -2.22, 2.87], ["O", 2.0, 1.85, 2.44]], "+5": [["O", 1.18, -1.42, 0.49], ["O", 0.72, 1.12, 1.41], ["O", -1.53, -1.14, -0.53], ["O", 0.29, 1.71, -0.97], ["O", 0.7, -0.59, -1.8], ["O", -0.91, -0.83, 1.76], ["O", -1.88, 1.29, -0.14], ["Zr", -1.24, 0.44, -2.21], ["Hf", -0.62, -2.77, 0.83], ["Hf", -0.61, 2.8, 0.86], ["Zr", 2.69, 0.02, 1.35], ["Zr", -2.9, 0.0, 1.26], ["Hf", 1.99, -2.28, -1.42], ["O", -1.58, 1.66, 2.45], ["O", 3.04, 1.45, -0.16], ["O", 0.27, -3.3, -1.02]], "+4, not settled": [["O", 1.22, -1.47, 0.49], ["O", 0.76, 1.15, 1.44], ["O", -1.54, -1.17, -0.5], ["O", 0.31, 1.75, -0.98], ["O", 0.73, -0.61, -1.82], ["O", -0.88, -0.85, 1.78], ["O", -1.88, 1.3, -0.15], ["Zr", -1.17, 0.41, -2.14], ["Hf", -0.56, 2.76, 0.86], ["Hf", -0.58, -2.77, 0.82], ["Zr", 2.68, -0.01, 1.35], ["Zr", -2.86, -0.02, 1.25], ["O", -1.57, 1.64, 2.45], ["Hf", 2.01, -2.28, -1.42], ["O", 3.06, 1.44, -0.15], ["Zr", -0.07, 0.44, 3.44]], "+3": [["O", 0.74, 1.22, 1.46], ["O", 1.18, -1.61, 0.48], ["O", 0.28, 1.76, -1.06], ["O", -1.59, -1.22, -0.58], ["O", 0.66, -0.64, -1.91], ["O", -0.92, -0.86, 1.74], ["O", -1.91, 1.29, -0.21], ["Zr", -1.21, 0.4, -2.18], ["Zr", 2.52, -0.01, 1.23], ["Hf", -0.6, 2.73, 0.78], ["Hf", -0.61, -2.78, 0.73], ["Zr", -2.88, -0.04, 1.18], ["O", -1.64, 1.63, 2.39], ["Hf", 1.93, -2.28, -1.48], ["O", 3.04, 1.46, -0.23], ["Zr", -0.13, 0.45, 3.39]], "+2": [["O", 0.79, 1.24, 1.44], ["O", -1.57, -1.23, -0.64], ["O", 1.26, -1.65, 0.47], ["O", 0.36, 1.78, -1.14], ["O", -0.87, -0.92, 1.74], ["O", 0.69, -0.67, -1.98], ["O", -1.86, 1.31, -0.31], ["Zr", -1.12, 0.41, -2.21], ["Zr", 2.5, 0.01, 1.11], ["Hf", -0.53, 2.72, 0.68], ["Hf", -0.54, -2.77, 0.65], ["Zr", -2.78, -0.05, 1.09], ["O", -1.6, 1.61, 2.31], ["Zr", -0.06, 0.45, 3.33], ["Hf", 1.97, -2.25, -1.54], ["O", 3.12, 1.48, -0.32]], "+1": [["O", -1.38, -1.29, -0.92], ["O", 1.11, 1.28, 1.26], ["O", 1.39, -1.61, 0.13], ["O", 0.61, 1.59, -1.37], ["O", -0.83, -1.21, 1.64], ["O", -1.7, 1.3, -0.59], ["Zr", -0.79, 0.27, -2.43], ["Hf", -0.28, 2.64, 0.4], ["Zr", -2.6, -0.13, 0.83], ["Zr", 2.7, -0.06, 0.84], ["O", -1.38, 1.49, 2.06], ["Hf", -0.32, -2.86, 0.37], ["O", 0.97, -0.89, -2.61], ["Zr", 0.18, 0.38, 3.05], ["O", 1.91, -0.77, 2.71], ["Hf", 2.18, -2.31, -1.85]], "0": [["O", -1.37, -1.29, -0.96], ["O", 1.14, 1.35, 1.21], ["O", 1.39, -1.64, 0.08], ["O", 0.62, 1.59, -1.41], ["O", -1.7, 1.31, -0.64], ["O", -0.85, -1.3, 1.63], ["Zr", -0.77, 0.26, -2.45], ["Hf", -0.31, 2.63, 0.38], ["Zr", -2.56, -0.09, 0.82], ["Zr", 2.66, -0.05, 0.8], ["Zr", 0.13, 0.39, 2.87], ["Hf", -0.33, -2.87, 0.32], ["O", -1.51, 1.58, 2.05], ["O", 0.97, -0.9, -2.7], ["O", 1.9, -0.75, 2.67], ["Hf", 2.17, -2.3, -1.89]], "-2": [["O", 0.64, 1.36, 1.48], ["O", 0.96, -1.82, 0.57], ["O", -0.11, 1.83, -1.17], ["O", 0.32, -0.79, -2.07], ["O", -1.85, -1.2, -0.47], ["Zr", 2.26, -0.02, 1.18], ["Zr", -1.5, 0.37, -2.05], ["Hf", -0.94, 2.5, 0.66], ["Hf", -0.89, -2.75, 0.79], ["O", -2.66, 1.47, -0.38], ["O", -1.58, -1.4, 2.28], ["Zr", -0.37, 0.28, 3.07], ["Hf", 1.63, -2.26, -1.43], ["Zr", -2.94, -0.05, 1.15], ["O", 2.88, 1.51, -0.25], ["O", 1.4, -0.67, 3.03]]}}}, "notes": {"on all the methods": ["Charges from +6 to −2 were calculated, in a supercell of 72 atoms whose images lie 9.5 Å apart. There, at one mean-value k-point, away from Γ, VASP relaxed 206 defect structures with PBEsol, and then, with r²SCAN, the best at each charge that the defect held. A relaxation stops, often at its first step in the second functional, once it is predicted to gain under 4 meV more in the first or 8 meV in the second (16 after its first step), and that gain is counted. One that runs out of steps may have up to 50 meV left. The size correction (after Kumagai and Oba) uses a static permittivity of 16 to 21 by axis. Of the structures in PBEsol, 108 began from random places, at charges of +6, +5, +4, +3, +2, +1, 0, −1 and −2, and three of these came to no usable end. Where PBEsol left other forms near the best there, the lowest few were relaxed in r²SCAN too. Last, ten in PBEsol began from the best structure of a nearby charge. That stage, with its finds carried to nearby charges, lowered the first supercell's own state by 0.07 eV at −1. Since the first supercell's size can decide between close structures, two more of them, at charges of +4 and 0, were relaxed in r²SCAN in a larger one too. No clearly lower state came of that. After all that, one more structure was supplied, since other runs of ours suggested a lower state or a further stable charge. At +6 there was one that we had reached by relaxations, at this charge or others, from a starting structure with the guest in a host atom's place and that atom beside it. That one was relaxed in r²SCAN in the first supercell and, if it was sound there, in the larger one, which decides. That lowered r²SCAN's own state by 0.52 eV at +6. Each form that we had reached so was also tried in PBEsol at any nearby charge where it seemed promising, and only the best were supplied.", "But for what was supplied, only its likeliest places and some random ones were calculated, so a lower one may have been missed.", "A guest that takes a host atom's site, and leaves that atom between the others, can count as this defect too, but the search often misses such forms. The values aren't compared with those of the two as separate defects, which may cost less.", "At a charge of +6 it has in effect taken one Hf's site in the first supercell, so the atom without a site is the host's.", "Only the nearest neighbours are listed, so longer bonds may be left out.", "Every value leaves out spin–orbit coupling, which in r²SCAN hardly changes the host's gap. It is strong in the 5d shell of W, so any level or spin that involves that shell is less sure.", "The host was relaxed with its symmetry kept. On a coarser k-mesh that both codes took, VASP's gap with the supercell's PAW files differs from our DFT code's in HSE06 by −0.027 eV (−0.5%), and in DD-RSH-CAM by −0.047 eV (−0.7%). The conduction-band bottom is set by our DFT code's gap, so depths below it from VASP's cells would change by as much against VASP's own.", "DD-RSH-CAM's share of exact exchange comes from the electronic permittivity in r²SCAN, and wasn't made self-consistent. Fitted to the screening in the random-phase approximation on r²SCAN's bands, its inverse range is 1.49 Å⁻¹.", "The search can still miss a lower structure. In 91 settled defects of a random sample, twelve further random starting structures at each charge that they held lowered the least energy at some Fermi level by over 0.1 eV in 11, in r²SCAN's first supercell. The median of those falls was 0.4 eV (17% of the gap), and the largest 1.9 eV. Counting unstable charges too, 27 of 424 states fell by over 0.1 eV. This record's values include no such further random structures.", "At a charge of −1, the stage with random starts replaced the search's earlier state, for a gain of under 0.5 eV. That earlier state didn't go on to any larger supercell or hybrid, where it could be the lower. ", "To scale any error here, 0.1 eV is 1.9% of this crystal's gap in HSE06. The tests and other runs of ours that the methods' notes cite mostly used earlier builds of the programs."], "on r²SCAN": ["Aligned by the mean electrostatic potential, HSE06's valence-band top lies 0.70 eV below r²SCAN's, and its conduction-band bottom 0.39 eV above r²SCAN's, whose gap is 4.29 eV with the supercell's settings. Unless it is said below, a deep level stays put while those edges move, so its depth changes by that edge's shift.", "With r²SCAN, VASP also relaxed the states that are stable or nearly so in a larger supercell, of 144 atoms whose images lie 12.4 Å apart, and corrected them likewise. That changed their energies by +0.48 eV at +6, −0.08 eV at +5, −0.07 eV at +4, −0.05 eV at +3, −0.02 eV at +2, −0.03 eV at +1, −0.01 eV at 0, −0.03 eV at −1 and +0.04 eV at −2. The results include those changes, while the structures and the relaxation that follows a capture are the first cell's. Any other charge takes the change of the nearest one that was repeated. Counting from the valence-band top, the first cell alone gave (+6/+4) at 1.96 eV; (+4/+3) at 2.26 eV; (+3/+2) at 2.99 eV; (+2/+1) at 3.79 eV; (+1/0) at 4.11 eV; (0/−2) at 4.77 eV. A still larger cell might move (+6/+5) by up to as much again, either way.", "The level (0/−2) takes more than one electron at once (negative U), and there the charge −1 lies 0.11 eV higher.", "At a charge of +4, it has 7 O at 1.97 to 2.29 Å. At a charge of +3, with one unpaired electron and 71% of the atoms' spin on one W, it has 7 O at 2.04 to 2.32 Å. At a charge of +5, with one unpaired electron and 66% of the atoms' spin on one W, it has 7 O at 1.91 to 2.28 Å. At a charge of +2, it has 7 O at 2.06 to 2.30 Å. At a charge of +6, it has 5 O at 1.81 to 2.04 Å, and one Hf atom has moved 3.0 Å away from it.", "At a charge of +2 the defect can capture a hole from the valence-band top, which frees 3.02 eV. The atoms then move, by 2.1 amu^½ Å in mass-weighted distance, and give 0.80 eV to phonons, so the emission peaks at 2.21 eV. Of that relaxation, 0.33 eV is the correction for the cell's size, mostly for the ions' polarisation beyond it. The motion and its forces are only those within the cell. By the forces that set off that motion, the phonons' mean energy is 61 meV, and so the Huang–Rhys factor is 13. That makes the band 0.52 eV wide at half its height in the cold, and 0.57 eV at 300 K. The two states' parabolas cross 1.5 eV up, which is the classical barrier to capture without light. Any error in HSE06's gap passes into these energies. Stiff modes rule the phonons' mean energy, so the Huang–Rhys factor is a lower bound. This isn't the light of a transition within W's own d or f shells, which wasn't calculated. The hole is taken from its band's edge, though by this method it first traps itself in this crystal, by 0.35 eV, which would lower the zero-phonon line by as much. In our tests of an earlier version of this method in GaN, emission peaks were 0.15 to 0.9 eV too low, or 4 to 26% of its gap.", "Where W has a partly filled d or f shell, its levels are less sure, since r²SCAN misplaces such a shell. The spin isn't settled, since in the first supercell, with two unpaired electrons the charge of +4 lies only about 0.12 eV higher than with none. At a charge of +6 the correction for the cell's size is 3.9 eV. It takes the charge as a point, and hasn't been tested here at so high a charge, so what rests on that state is less sure than usual.", "With the Fermi level less than 1.62 eV above the valence-band top its energy is below zero, so it would form until it had pushed the Fermi level back.", "The size correction reaches 3.9 eV in the first supercell, so the energy at a charge of +6, +5 and +4 is less sure. Its structure at a charge of +1, 0 and −2 isn't described here, and may differ by bonds that are broken or made. HSE06 often makes so wide a gap too narrow, by a few tenths of an eV or, in the widest, by over 2 eV, so levels may lie further from one edge or both than is given, and one just inside the true gap may be missed. The edges' error also passes into the formation energies of charged states, and of those with a shallow or localised carrier.", "The chemical potentials rest on energies at 0 K in r²SCAN, by our DFT code, of the elements, the host and any competing phases, each relaxed within its symmetry and searched for lower magnetic states in small cells. Those phases were picked from lists of known and predicted crystals by earlier calculations and learned potentials' estimates, so one may have been missed. Unmeasured cells that seem to be only the host with a little of the guest weren't counted."], "on HSE06": ["Our DFT code then relaxed the perfect cell and twelve of the defect's structures in HSE06, on the same lattice. The perfect cell's atoms moved by up to 0.02 Å, which gained 0.10 eV, and the defect's structures were given the same moves beforehand. The valence-band top and the gap of 5.45 eV are HSE06's by our DFT code for the crystal's own cell, whose atoms were relaxed likewise, but on a k-mesh and with its symmetry kept. That widened the gap by 0.07 eV.", "At each structure's end our DFT code searched for a lower electronic state, with the net spin free. The atoms were held in that search, so it can miss a state that is lower only once they have moved. For the states that count it found none more than 0.03 eV lower.", "Last, this hybrid relaxed the defect straight from each supplied structure. At +6 that gave the state that counts, whose gain on relaxing is from there.", "With r²SCAN, VASP also relaxed the states that are stable or nearly so in a larger supercell, of 144 atoms whose images lie 12.4 Å apart, and corrected them likewise. That changed their energies by +0.48 eV at +6, −0.08 eV at +5, −0.07 eV at +4, −0.05 eV at +3, −0.02 eV at +2, −0.03 eV at +1, −0.01 eV at 0, −0.03 eV at −1 and +0.04 eV at −2. HSE06 wasn't run in that cell, and its energies at those charges are given the same changes. A still larger cell might move a level by up to as much again, either way. Any other charge takes the change of the nearest one that was repeated.", "As the Fermi level rises through the gap, the defect's charge goes from +6 to +5, then +4, then +3, then +2, then +1, then 0, then −2. (+6/+5) lies 1.60 eV above the valence-band top and 3.85 eV below the conduction-band bottom. (+5/+4) lies 1.88 eV above the valence-band top and 3.57 eV below the conduction-band bottom. (+4/+3) lies 2.40 eV above the valence-band top and 3.05 eV below the conduction-band bottom. (+3/+2) lies 3.16 eV above the valence-band top and 2.29 eV below the conduction-band bottom. (+2/+1) lies 3.89 eV above the valence-band top and 1.56 eV below the conduction-band bottom. (+1/0) lies 4.29 eV above the valence-band top and 1.16 eV below the conduction-band bottom. (0/−2) lies 4.95 eV above the valence-band top and 0.50 eV below the conduction-band bottom. It takes more than one electron at once (negative U), and there the charge −1 lies 0.16 eV higher.", "Counting from the valence-band top, the study from r²SCAN's energies, in HSE06's gap of 5.38 eV on r²SCAN's structure, has (+6/+5) at 1.56 eV; (+5/+4) at 1.81 eV; (+4/+3) at 2.29 eV; (+3/+2) at 3.02 eV; (+2/+1) at 3.78 eV; (+1/0) at 4.12 eV; (0/−2) at 4.80 eV.", "At a charge of +4, it has 7 O at 1.95 to 2.28 Å. At a charge of +5, with one unpaired electron and 55% of the atoms' spin on one W, it has 7 O at 1.90 to 2.26 Å. At a charge of +3, with one unpaired electron and 59% of the atoms' spin on one W, it has 7 O at 2.04 to 2.29 Å. At a charge of +6, it has 5 O at 1.80 to 2.04 Å, and one Hf atom has moved 3.0 Å away from it. At a charge of +2, it has 7 O at 2.04 to 2.28 Å.", "The defect's own relaxation in HSE06 gained 0.06 eV at +6, 0.04 eV at +5, 0.04 eV at +4, 0.03 eV at +3, 0.03 eV at +2, 0.02 eV at +1, 0.02 eV at 0, 0.02 eV at −1 and 0.03 eV at −2.", "At a charge of +4 the defect can capture an electron from the conduction-band bottom, which frees 3.05 eV. The atoms then move, by 2.1 amu^½ Å in mass-weighted distance, and give 0.94 eV to phonons, so the emission peaks at 2.10 eV. Of that relaxation, 0.31 eV is the correction for the cell's size, mostly for the ions' polarisation beyond it. The motion and its forces are only those within the cell. By the forces that set off that motion, the phonons' mean energy is 67 meV, and so the Huang–Rhys factor is 14. That makes the band 0.59 eV wide at half its height in the cold, and 0.64 eV at 300 K. The two states' parabolas cross 1.2 eV up, which is the classical barrier to capture without light. Any error in HSE06's gap passes into these energies. Stiff modes rule the phonons' mean energy, so the Huang–Rhys factor is a lower bound. This isn't the light of a transition within W's own d or f shells, which wasn't calculated. This hybrid's light, as it's calculated here, wasn't checked against measurement.", "Where W has a partly filled d or f shell, its levels are less sure, since its starting structures and spins come mostly from semilocal functionals, and a hybrid too can misplace such a shell. At a charge of +6 the correction for the cell's size is 2.7 eV. It takes the charge as a point, and hasn't been tested here at so high a charge, so what rests on that state is less sure than usual.", "HSE06 often makes so wide a gap too narrow, by a few tenths of an eV or, in the widest, by over 2 eV, so levels may lie further from one edge or both than is given, and one just inside the true gap may be missed."], "on DD-RSH-CAM": ["Our DFT code then relaxed the perfect cell and twelve of the defect's structures in DD-RSH-CAM, on the same lattice. The perfect cell's atoms moved by up to 0.06 Å, which gained 0.20 eV, and the defect's structures were given the same moves beforehand. The valence-band top and the gap of 6.53 eV are DD-RSH-CAM's by our DFT code for the crystal's own cell, whose atoms were relaxed likewise, but on a k-mesh and with its symmetry kept. That widened the gap by 0.14 eV. DD-RSH-CAM's share of exact exchange falls from 100% at short range to 21% at long range, which is the inverse of the crystal's electronic permittivity, and is half way between at 0.3 Å. Where a band edge is made of d levels whose shell isn't full, DD-RSH-CAM's gap can be far too wide: by 1 to 3 eV in the monoxides from MnO to NiO (Liu et al., 2020, J. Phys.: Condens. Matter 32, 015502). In our tests it is 0.7 eV too wide in TiO₂, whose shell is empty, and in LiCoO₂, whose cobalt has no moment, it is 6.5 eV where HSE06 gives 4.2.", "At each structure's end our DFT code searched for a lower electronic state, with the net spin free. The atoms were held in that search, so it can miss a state that is lower only once they have moved. For the states that count it found none more than 0.03 eV lower.", "Last, this hybrid relaxed the defect straight from each supplied structure. At +6 that gave the state that counts, whose gain on relaxing is from there.", "With r²SCAN, VASP also relaxed the states that are stable or nearly so in a larger supercell, of 144 atoms whose images lie 12.4 Å apart, and corrected them likewise. That changed their energies by +0.48 eV at +6, −0.08 eV at +5, −0.07 eV at +4, −0.05 eV at +3, −0.02 eV at +2, −0.03 eV at +1, −0.01 eV at 0, −0.03 eV at −1 and +0.04 eV at −2. DD-RSH-CAM wasn't run in that cell, and its energies at those charges are given the same changes. A still larger cell might move a level by up to as much again, either way. Any other charge takes the change of the nearest one that was repeated.", "As the Fermi level rises through the gap, the defect's charge goes from +6 to +5, then +4, then +3, then +2, then +1, then 0, then −2. (+6/+5) lies 2.10 eV above the valence-band top and 4.42 eV below the conduction-band bottom. (+5/+4) lies 2.53 eV above the valence-band top and 4.00 eV below the conduction-band bottom. (+4/+3) lies 3.04 eV above the valence-band top and 3.49 eV below the conduction-band bottom. (+3/+2) lies 3.87 eV above the valence-band top and 2.65 eV below the conduction-band bottom. (+2/+1) lies 4.53 eV above the valence-band top and 2.00 eV below the conduction-band bottom. (+1/0) lies 5.08 eV above the valence-band top and 1.45 eV below the conduction-band bottom. (0/−2) lies 5.73 eV above the valence-band top and 0.80 eV below the conduction-band bottom. It takes more than one electron at once (negative U), and there the charge −1 lies 0.20 eV higher.", "Counting from the valence-band top, the study from r²SCAN's energies, in HSE06's gap of 5.4 eV, has (+6/+5) at 1.56 eV; (+5/+4) at 1.81 eV; (+4/+3) at 2.29 eV; (+3/+2) at 3.02 eV; (+2/+1) at 3.78 eV; (+1/0) at 4.12 eV; (0/−2) at 4.80 eV. That puts (+6/+5) 3.82 eV, (+5/+4) 3.57 eV, (+4/+3) 3.09 eV, (+3/+2) 2.36 eV, (+2/+1) 1.59 eV, (+1/0) 1.26 eV and (0/−2) 0.58 eV below HSE06's conduction-band bottom.", "At a charge of +4, it has 7 O at 1.94 to 2.26 Å. At a charge of +5, with one unpaired electron and 59% of the atoms' spin on one W, it has 7 O at 1.89 to 2.23 Å. At a charge of +3, with one unpaired electron and 62% of the atoms' spin on one W, it has 7 O at 2.04 to 2.26 Å. At a charge of +6, it has 5 O at 1.79 to 2.02 Å, and one Hf atom has moved 3.0 Å away from it. At a charge of +2, it has 7 O at 2.05 to 2.26 Å.", "The defect's own relaxation in DD-RSH-CAM gained 0.19 eV at +6, 0.14 eV at +5, 0.12 eV at +4, 0.10 eV at +3, 0.08 eV at +2, 0.08 eV at +1, 0.08 eV at 0, 0.08 eV at −1 and 0.09 eV at −2.", "At a charge of +4 the defect can capture an electron from the conduction-band bottom, which frees 3.49 eV. The atoms then move, by 2.1 amu^½ Å in mass-weighted distance, and give 0.97 eV to phonons, so the emission peaks at 2.52 eV. Of that relaxation, 0.32 eV is the correction for the cell's size, mostly for the ions' polarisation beyond it. The motion and its forces are only those within the cell. By the forces that set off that motion, the phonons' mean energy is 68 meV, and so the Huang–Rhys factor is 14. That makes the band 0.61 eV wide at half its height in the cold, and 0.65 eV at 300 K. The two states' parabolas cross 1.6 eV up, which is the classical barrier to capture without light. Any error in DD-RSH-CAM's gap passes into these energies. Stiff modes rule the phonons' mean energy, so the Huang–Rhys factor is a lower bound. This isn't the light of a transition within W's own d or f shells, which wasn't calculated. This hybrid's light, as it's calculated here, wasn't checked against measurement.", "Where W has a partly filled d or f shell, its levels are less sure, since its starting structures and spins come mostly from semilocal functionals, and a hybrid too can misplace such a shell. At a charge of +6 the correction for the cell's size is 2.7 eV. It takes the charge as a point, and hasn't been tested here at so high a charge, so what rests on that state is less sure than usual."]}, "run_times": ["HSE06 single point, with a search for lower states, in our DFT code, 2 runs (72 to 73 atoms): 518 to 544 s each on 8 vCPUs (AMD EPYC).", "HSE06 relaxation, with a search for lower states, in our DFT code, 12 runs (72 to 73 atoms): 307 to 3,412 s each on 8 vCPUs (AMD EPYC, Intel Xeon).", "HSE06 band edges of the host in our DFT code (12 atoms): 26 s on 16 vCPUs (AMD EPYC).", "HSE06 relaxation of the host's own cell in our DFT code (12 atoms): 180 s on 8 vCPUs (Intel Xeon).", "HSE06 band edges of the host in our DFT code (12 atoms): 40 s on 8 vCPUs (AMD EPYC).", "DD-RSH-CAM single point, with a search for lower states, in our DFT code, 2 runs (72 to 73 atoms): 738 to 1,164 s each on 8 vCPUs (AMD EPYC, Intel Xeon).", "DD-RSH-CAM relaxation, with a search for lower states, in our DFT code, 12 runs (72 to 73 atoms): 609 to 7,659 s each on 8 vCPUs (AMD EPYC, Intel Xeon).", "DD-RSH-CAM band edges of the host in our DFT code (12 atoms): 32 s on 16 vCPUs (AMD EPYC).", "DD-RSH-CAM relaxation of the host's own cell in our DFT code (12 atoms): 278 s on 8 vCPUs (Intel Xeon).", "DD-RSH-CAM band edges of the host in our DFT code (12 atoms): 132 s on 8 vCPUs (AMD EPYC).", "HSE06 relaxation, with a search for lower states, in our DFT code (73 atoms): 27 s on one H100.", "DD-RSH-CAM relaxation, with a search for lower states, in our DFT code (73 atoms): 42 s on one H100.", "HSE06 single point of a reference in our DFT code (1 atoms): 19 s on 8 vCPUs (AMD EPYC).", "r²SCAN single point, with a search for lower states, in our DFT code, 9 runs (72 to 73 atoms): 38 to 179 s each on 8 vCPUs (AMD EPYC, AMD EPYC 9755, Intel Xeon).", "r²SCAN single point of a reference in our DFT code (1 atoms): 4 s on 8 vCPUs (AMD EPYC).", "G₀W₀ of the host in our DFT code (12 atoms): 14 s on 16 vCPUs (AMD EPYC).", "G₀W₀ of a doped supercell in our DFT code, 4 runs (73 atoms): 126 to 508 s each on 16 vCPUs (AMD EPYC 9755, Intel Xeon)."]}